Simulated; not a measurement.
{"formula": "CoGeOSe", "space_group": "Pca2_1", "property": "band gap", "method": {"name": "HSE06, without phonons or spin–orbit coupling", "program": "dft", "known_error": "In our tests on 44 magnetic insulators of 3d metals, HSE06 missed the measured gap, mostly an edge of absorption, by 0.7 eV on average, and was usually too wide."}, "notes": ["Whether the gap is direct is judged in the zone of the magnetic cell, which is twice as large as the crystal's primitive cell and folds its bands.", "The remaining notes are on the crystal's structure and ground state.", "r²SCAN can choose the wrong magnetic order, or give one to a crystal that really has none.", "r²SCAN puts the magnetic metals Cr, Fe and Co too low in energy beside many of their compounds, so this crystal's energy above the hull may be too high."], "caution": "The crystal's structure or ground state is in some doubt; see the notes after the results.", "values": {"band_gap_eV": 1.96, "gap_type": "indirect", "least_direct_gap_eV": 2.02}, "structure": {"cell": {"a": 7.875, "b": 6.827, "c": 5.565}, "sites": [["Co", "4a", 0.0957, 0.1546, 0], ["Ge", "4a", 0.106, 0.613, 0.1048], ["O", "4a", 0.0251, 0.413, 0.8973], ["Se", "4a", 0.0998, 0.1186, 0.4282]], "relaxed_in": "r²SCAN", "starting_structure": "a calculated one from the Open Quantum Materials Database"}, "ground_state": {"method": "r²SCAN", "program": "dft", "energy_above_hull_meV_per_atom": 234, "band_gap_eV": 0.89, "magnetic_order": "antiferromagnetic"}, "notes_on_the_results": {"notes": ["The remaining notes are on the crystal's structure and ground state.", "In its magnetic order, a distortion shifts atoms by up to 0.01 Å, which is averaged out in the structure that is given."]}, "run_times": {"this_property": ["HSE06 single point with band energies (32 atoms, 16 k-points, bands at 4 k-points, spin-polarised): 2.2 min on 32 vCPUs (AMD EPYC)."]}}